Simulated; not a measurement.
{"material": "amorphous SiO₂/largely crystalline HfO₂ with an oxide layer of 75% Y and 25% Mg", "family": "dipole layers between amorphous silica and largely crystalline hafnia", "design": {"dopant": "Mg", "codopant": "Y", "share": 75}, "added_cations_1e14_per_cm2": {"Mg": 1.81, "Y": 5.44}, "method": "Learned potentials made this structure. NEP89 quenched the two films, and PET-MAD relaxed them, and then, with every mass set to 25 u, melted the middle of the stack at 5000 K, held it at 3200 K for 4.5 ps, cooled it to 1400 K in 9 ps and then to 100 K, and relaxed it. r²SCAN at 500 eV (PAW, Γ point, dipole correction) then relaxed it for up to 12 steps, towards 0.12 eV/Å. Atoms tagged 0 stayed where the potentials put them, and those tagged 2 moved as one body. The undoped stacks' and crystalline oxides' values were calculated beforehand in the DFT code, with the same PAW files. A threshold shift is the vacuum step of a blank, which is the same stack with a layer of HfO₂, less this stack's.", "check_against_measurements": "This method missed its check: for six elements, differences between mean shifts were 0.32 V off, where 0.25 was allowed and predicting no change gives 0.44. That supports a large change's direction, and not its size. The other quantities are unchecked. Measured with Y alone, in other stacks: −0.14 V for 0.1 nm of its oxide, and −0.22 V for 0.7 nm (Zheng et al., IEEE Transactions on Electron Devices, 2022).", "limits": "There is no silicon channel, gate metal or fixed charge, and the layer was put at the interface by hand. The potentials have no explicit long-range electrostatics. PET-MAD's energies favour large dipoles more than r²SCAN's do, so it probably exaggerates differences between layers. The slab's free faces can set its gap. The melt's height is fixed by an assumed volume for each oxide, which the added thickness mostly repeats.", "note": "This is one small glass. Its step scatters from glass to glass by 0.6 to 1.2 V, depending on the layer, so only the mean of many is a prediction. A state's shares are as the DFT code divides it among the atoms, and another division would give other shares.", "zero_of_the_shifts": "The blank only adds HfO₂ to HfO₂, which should shift nothing, yet its vacuum step lies 0.26 ± 0.05 V from that of the stack with no layer, for an unknown cause. So the zero of these shifts is unsure by about that much, and those from the blank were mostly more negative than the measured ones.", "threshold_shift_of_all_cells_V": {"mean": -0.417, "standard_error": 0.074, "cells": 127, "mean_from_the_stack_with_no_layer": -0.151}, "r2SCAN": {"vacuum_step_hafnia_less_silica_eV": -0.911, "slab_gap_eV": 4.35, "highest_filled_state_shares": {"O": 0.95, "Si": 0.01, "Hf": 0.03, "Y": 0.01, "Mg": 0.01}, "lowest_empty_state_shares": {"O": 0.51, "Si": 0.01, "Hf": 0.39, "Y": 0.09, "Mg": 0.01}, "threshold_shift_V": -0.88, "largest_force_left_eV_per_angstrom": 0.117, "dopants": {"Mg": {"effective_coordination_number": 4.22, "oxygen_bond_angstrom": 2.012, "share_of_its_oxygens_on_Si": 0.78, "share_of_its_oxygens_on_Hf": 0.33}, "Y": {"effective_coordination_number": 5.43, "oxygen_bond_angstrom": 2.275, "share_of_its_oxygens_on_Si": 0.54, "share_of_its_oxygens_on_Hf": 0.57}}, "Si_O_Si_bridges": 37, "oxygens_on_one_Si": 22, "O_O_bonds": 0}, "structure_from_the_learned_potentials": {"cell_angstrom": [10.5, 10.5, 29.0], "elements": "O O Si O Si O Si O O O O Si O Si O O Si O O O O O O Si O O O O Si O O O Si Si Si O O Si O O Si O Si O O Si Si O O Si O Si Si O Si Si O O O O O O O O O O O Si O O Si Si Hf O O Hf O Hf Hf O O O O O O Hf O Hf O O O O O Hf Hf O Hf Hf O O Hf Hf O O Hf Hf Hf O O Hf O Hf O O O O O O Hf Hf O O O Hf O Hf O O O O O O O O O O O O Hf O O O Hf Hf Y O O Y Y O Mg O O Y O O O Y Mg O O Y O", "tags": "1110001100010010101011111100111101111010010011000101000010111001101101012222221122122222112122221221112112112121112222121212112111211111211211211111111111111111111", "positions_angstrom": [[6.968, 7.118, 12.37], [3.146, 5.4, 10.079], [9.967, 7.865, 10.783], [10.055, 2.446, 9.091], [4.059, 4.326, 6.141], [10.076, 6.903, 7.933], [2.748, 6.415, 16.302], [9.1, 0.56, 10.399], [9.13, 8.247, 6.054], [6.52, 6.773, 7.896], [8.006, 0.011, 5.986], [4.74, 0.296, 11.796], [5.602, 4.932, 6.075], [1.937, 6.441, 5.833], [0.831, 7.524, 9.889], [5.473, 0.71, 6.724], [5.903, 6.664, 11.279], [7.048, 4.171, 8.128], [3.82, 9.844, 12.664], [9.766, 10.467, 7.839], [1.387, 0.689, 10.16], [5.784, 7.925, 10.192], [4.0, 0.722, 10.417], [2.786, 1.352, 9.592], [2.765, 2.952, 9.792], [9.828, 6.889, 12.044], [3.003, 5.303, 5.295], [2.064, 6.485, 7.459], [0.111, 0.401, 11.165], [7.29, 1.302, 14.636], [1.041, 4.504, 8.642], [2.172, 5.227, 12.612], [3.913, 1.186, 6.568], [1.582, 0.838, 17.074], [7.46, 4.306, 9.725], [7.44, 3.016, 10.658], [0.916, 8.822, 19.7], [9.46, 9.825, 6.349], [6.473, 5.422, 10.411], [7.665, 1.368, 8.181], [1.809, 9.397, 6.091], [8.381, 8.081, 9.989], [6.841, 5.403, 7.073], [6.835, 9.361, 8.1], [10.474, 9.306, 11.432], [10.34, 3.956, 9.592], [6.793, 7.977, 8.955], [0.389, 10.054, 5.565], [3.007, 0.001, 5.858], [3.472, 5.269, 11.669], [3.948, 2.685, 5.849], [2.633, 4.347, 8.962], [1.074, 7.456, 8.294], [0.328, 6.162, 5.528], [9.141, 1.09, 8.855], [9.542, 6.713, 6.406], [1.203, 6.009, 16.088], [3.537, 4.511, 7.622], [4.439, 6.546, 11.939], [4.43, 4.031, 12.102], [9.0, 4.866, 9.584], [3.166, 1.264, 8.013], [1.465, 8.93, 7.654], [2.694, 2.588, 13.424], [2.918, 7.104, 17.789], [2.218, 7.992, 5.329], [5.001, 3.41, 14.651], [7.424, 10.197, 14.485], [8.254, 5.712, 6.293], [5.147, 1.665, 12.698], [6.946, 0.243, 7.23], [4.256, 2.921, 13.292], [9.875, 8.797, 23.267], [2.871, 2.299, 21.699], [8.12, 4.703, 23.694], [8.123, 0.889, 22.179], [9.869, 2.302, 21.696], [4.622, 0.889, 22.182], [6.384, 8.279, 16.262], [5.773, 1.552, 17.537], [2.871, 7.547, 21.682], [1.123, 9.941, 23.699], [7.996, 6.316, 19.983], [8.126, 9.946, 23.7], [9.873, 5.02, 21.88], [6.373, 8.798, 23.271], [6.371, 10.274, 21.89], [1.124, 6.135, 22.162], [3.463, 4.974, 16.578], [6.606, 9.418, 18.121], [4.619, 9.945, 23.705], [0.166, 0.008, 17.414], [9.878, 7.548, 21.68], [2.873, 3.553, 23.28], [6.372, 3.556, 23.275], [8.12, 2.26, 23.651], [2.776, 7.839, 19.657], [9.871, 3.554, 23.278], [9.874, 10.274, 21.884], [9.929, 7.868, 17.674], [4.788, 10.34, 18.124], [9.922, 7.109, 19.485], [4.624, 2.258, 23.656], [4.504, 6.493, 20.073], [6.75, 2.889, 15.886], [1.123, 0.888, 22.178], [7.661, 5.0, 18.233], [1.224, 8.608, 14.827], [1.122, 7.499, 23.638], [9.976, 10.266, 19.405], [1.123, 4.697, 23.696], [10.088, 8.693, 15.958], [4.522, 9.104, 16.589], [6.098, 4.578, 16.858], [6.373, 5.021, 21.874], [8.125, 7.505, 23.633], [6.368, 2.3, 21.695], [2.874, 5.018, 21.882], [2.697, 1.984, 19.565], [8.123, 6.138, 22.16], [2.855, 3.877, 19.145], [4.624, 4.702, 23.696], [0.978, 1.05, 20.09], [2.872, 8.796, 23.27], [3.481, 7.026, 15.01], [6.601, 8.017, 19.61], [1.118, 2.254, 23.652], [4.522, 8.978, 19.612], [8.574, 8.803, 19.751], [10.342, 4.587, 13.849], [6.375, 7.551, 21.681], [0.006, 1.469, 12.377], [6.486, 6.828, 17.971], [9.448, 7.194, 14.882], [1.251, 6.255, 19.944], [8.244, 10.026, 13.114], [4.626, 7.504, 23.633], [4.671, 1.302, 19.889], [6.723, 2.125, 19.269], [2.872, 10.272, 21.886], [1.374, 2.36, 17.638], [8.26, 0.995, 19.932], [4.623, 6.137, 22.161], [0.92, 3.352, 12.83], [1.138, 4.537, 17.815], [2.772, 0.382, 18.183], [7.926, 2.995, 17.704], [8.214, 5.868, 13.789], [0.867, 6.604, 13.819], [9.666, 5.263, 18.345], [5.049, 5.342, 15.281], [0.39, 3.897, 11.073], [5.999, 9.444, 14.572], [7.563, 1.589, 12.225], [6.515, 6.669, 15.158], [2.202, 0.552, 15.657], [6.277, 10.437, 11.404], [3.312, 9.391, 14.69], [7.438, 8.918, 11.727], [7.697, 3.953, 14.611], [6.364, 4.069, 19.462], [4.557, 5.07, 18.495], [8.166, 9.481, 15.782]]}, "structure_after_r2SCAN": {"cell_angstrom": [10.5, 10.5, 29.0], "elements": "O O Si O Si O Si O O O O Si O Si O O Si O O O O O O Si O O O O Si O O O Si Si Si O O Si O O Si O Si O O Si Si O O Si O Si Si O Si Si O O O O O O O O O O O Si O O Si Si Hf O O Hf O Hf Hf O O O O O O Hf O Hf O O O O O Hf Hf O Hf Hf O O Hf Hf O O Hf Hf Hf O O Hf O Hf O O O O O O Hf Hf O O O Hf O Hf O O O O O O O O O O O O Hf O O O Hf Hf Y O O Y Y O Mg O O Y O O O Y Mg O O Y O", "tags": "1110001100010010101011111100111101111010010011000101000010111001101101012222221122122222112122221221112112112121112222121212112111211111211211211111111111111111111", "positions_angstrom": [[7.028, 7.106, 12.31], [3.234, 5.352, 10.08], [9.972, 7.811, 10.749], [10.055, 2.446, 9.091], [4.059, 4.326, 6.141], [10.076, 6.903, 7.933], [2.878, 6.283, 16.15], [9.131, 0.539, 10.382], [9.13, 8.247, 6.054], [6.52, 6.773, 7.896], [8.006, 0.011, 5.986], [4.84, 0.249, 11.706], [5.602, 4.932, 6.075], [1.937, 6.441, 5.833], [0.857, 7.481, 9.885], [5.473, 0.71, 6.724], [5.926, 6.654, 11.262], [7.048, 4.171, 8.128], [3.945, 9.733, 12.524], [9.766, 10.467, 7.839], [1.421, 0.649, 10.171], [5.772, 7.914, 10.181], [4.064, 0.722, 10.365], [2.806, 1.329, 9.595], [2.76, 2.929, 9.81], [9.837, 6.802, 11.985], [3.003, 5.303, 5.295], [2.064, 6.485, 7.459], [0.122, 0.343, 11.146], [7.342, 1.113, 14.627], [1.063, 4.505, 8.67], [2.212, 5.104, 12.561], [3.913, 1.186, 6.568], [1.723, 0.714, 16.899], [7.475, 4.296, 9.717], [7.496, 3.01, 10.648], [1.082, 8.676, 19.549], [9.46, 9.825, 6.349], [6.468, 5.397, 10.398], [7.665, 1.368, 8.181], [1.809, 9.397, 6.091], [8.39, 8.053, 9.954], [6.841, 5.403, 7.073], [6.835, 9.361, 8.1], [10.478, 9.248, 11.398], [10.34, 3.952, 9.59], [6.793, 7.977, 8.955], [0.389, 10.054, 5.565], [3.007, 0.001, 5.858], [3.545, 5.201, 11.671], [3.948, 2.685, 5.849], [2.654, 4.325, 8.974], [1.074, 7.456, 8.294], [0.328, 6.162, 5.528], [9.141, 1.09, 8.855], [9.542, 6.713, 6.406], [1.334, 5.872, 15.956], [3.537, 4.511, 7.622], [4.48, 6.5, 11.954], [4.517, 3.996, 12.172], [9.008, 4.876, 9.561], [3.166, 1.264, 8.013], [1.465, 8.93, 7.654], [2.729, 2.479, 13.345], [3.076, 6.973, 17.624], [2.218, 7.992, 5.329], [4.996, 3.2, 14.677], [7.528, 10.036, 14.382], [8.254, 5.712, 6.293], [5.192, 1.588, 12.658], [6.946, 0.243, 7.23], [4.291, 2.803, 13.274], [10.045, 8.642, 23.078], [3.041, 2.145, 21.509], [8.29, 4.549, 23.504], [8.294, 0.734, 21.989], [10.04, 2.147, 21.506], [4.792, 0.734, 21.992], [6.485, 8.108, 16.104], [5.908, 1.442, 17.324], [3.042, 7.392, 21.493], [1.293, 9.786, 23.51], [8.155, 6.163, 19.799], [8.296, 9.791, 23.51], [10.044, 4.865, 21.69], [6.544, 8.643, 23.082], [6.542, 10.119, 21.7], [1.295, 5.98, 21.972], [3.608, 4.85, 16.421], [6.738, 9.28, 17.948], [4.79, 9.79, 23.515], [0.31, -0.109, 17.245], [10.048, 7.393, 21.49], [3.044, 3.398, 23.091], [6.543, 3.401, 23.086], [8.291, 2.105, 23.462], [2.931, 7.715, 19.485], [10.042, 3.399, 23.088], [10.045, 10.119, 21.694], [10.105, 7.785, 17.541], [4.94, 10.21, 17.947], [10.08, 6.966, 19.318], [4.794, 2.103, 23.466], [4.69, 6.358, 19.884], [6.828, 2.755, 15.708], [1.293, 0.734, 21.988], [7.831, 4.87, 18.053], [1.302, 8.47, 14.661], [1.293, 7.344, 23.448], [10.135, 10.116, 19.239], [1.294, 4.543, 23.506], [10.189, 8.571, 15.809], [4.649, 8.97, 16.419], [6.289, 4.475, 16.645], [6.543, 4.866, 21.684], [8.296, 7.35, 23.444], [6.538, 2.145, 21.506], [3.045, 4.863, 21.692], [2.866, 1.841, 19.384], [8.294, 5.983, 21.97], [3.05, 3.728, 18.984], [4.795, 4.547, 23.506], [1.151, 0.901, 19.902], [3.043, 8.641, 23.08], [3.594, 6.901, 14.854], [6.746, 7.877, 19.441], [1.289, 2.1, 23.463], [4.662, 8.854, 19.439], [8.714, 8.656, 19.59], [10.37, 4.461, 13.834], [6.545, 7.396, 21.492], [0.027, 1.398, 12.375], [6.633, 6.686, 17.802], [9.51, 7.034, 14.81], [1.416, 6.096, 19.746], [8.374, 9.981, 13.027], [4.797, 7.35, 23.444], [4.849, 1.157, 19.687], [6.891, 1.986, 19.064], [3.043, 10.118, 21.697], [1.536, 2.237, 17.459], [8.423, 0.858, 19.732], [4.794, 5.982, 21.971], [0.949, 3.251, 12.795], [1.313, 4.413, 17.692], [2.928, 0.248, 17.989], [8.079, 2.872, 17.488], [8.264, 5.714, 13.629], [0.905, 6.48, 13.73], [9.829, 5.144, 18.157], [5.146, 5.19, 15.096], [0.338, 3.863, 11.087], [6.128, 9.244, 14.386], [7.639, 1.666, 12.298], [6.62, 6.496, 15.001], [2.324, 0.415, 15.475], [6.383, 10.455, 11.334], [3.414, 9.238, 14.525], [7.481, 8.919, 11.68], [7.603, 3.649, 14.088], [6.53, 3.922, 19.27], [4.732, 4.932, 18.316], [8.259, 9.314, 15.67]]}, "run_times": ["melt and quench of 2 cells with the learned potential PET-MAD, 64 runs (163 atoms): 2,088 to 6,359 s each on 4 vCPUs (AMD EPYC, Intel Xeon).", "r²SCAN relaxation, 127 runs (163 atoms): 118 to 863 s each on 16 vCPUs (AMD EPYC, Intel Xeon).", "HSE06 single point, 4 runs (163 atoms): 732 to 803 s each on 16 vCPUs (AMD EPYC, Intel Xeon)."]}